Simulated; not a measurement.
{"formula": "Nd4Si3S12", "space_group": "R3c", "property": "refractive index and optical absorption", "method": {"name": "r²SCAN by independent particles, moved to HSE06's gap, without excitons, local fields, phonons or spin–orbit coupling", "program": "our DFT code"}, "notes": ["The 4f electrons of Nd are held in the core, so every transition from or to them is missing, and the real crystal can absorb light below these onsets.", "The onsets share the error of HSE06's gap. In our tests on six semiconductors with 4f electrons in the core, HSE06's gap was narrower than the measured one, mostly an edge of absorption, by 0.35 eV on average and by up to 0.6.", "The remaining notes are on the crystal's structure and ground state.", "A real form can lie above another if it is made at high pressure or temperature. DFT can also misrank two forms, as r²SCAN puts rutile above anatase, and hcp Co above bcc.", "Nd is calculated as trivalent, with its 4f electrons held in the core, so their moment and levels are left out. Its PAW file is pslibrary's, regenerated with an added f projector that was set by agreement with VASP.", "The gap in r²SCAN is usually too narrow, but the 4f levels that are left out, above all Pr's and Tb's, can really lie inside a wide gap, and make the real one narrower still."], "structure": {"cell": {"a": 19.219, "c": 7.961}, "sites": [["Nd", "6a", 0, 0, 0], ["Nd", "18b", 0.0039, 0.2325, 0.2097], ["Si", "18b", 0.1476, 0.4674, 0.325], ["S", "18b", 0.0657, 0.3991, 0.5182], ["S", "18b", 0.0838, 0.2018, 0.5083], ["S", "18b", 0.1254, 0.0609, 0.7496], ["S", "18b", 0.1531, 0.3809, 0.1698]], "relaxed_in": "r²SCAN", "starting_structure": "a calculated one from the Materials Project"}, "values": {"refractive_index_at_long_wavelengths": 2.47, "electronic_permittivity": 6.1, "refractive_index_at_589_nm": 2.6, "refractive_index_at_589_nm_by_polarisation": {"across c": 2.59, "along c": 2.6}, "birefringence_at_long_wavelengths": 0.01, "birefringence_at_589_nm": 0.009, "abbe_number": 15, "onset_of_direct_absorption_at_1_per_μm_eV": 3.36, "onset_above_band_gap_eV": 0.35, "onset_of_direct_absorption_at_10_per_μm_eV": 3.92, "direct_absorption_at_589_nm_per_μm": 0, "efficiency_of_an_ideal_solar_cell_0.5_μm_thick_by_direct_absorption_percent": 2.1}, "ground_state": {"method": "r²SCAN", "program": "our DFT code", "energy_above_hull_meV_per_atom": 15, "magnetic_order_without_4f_moments": "none"}, "notes_on_the_results": {"notes": ["Every transition is moved up by 0.58 eV, which makes the least direct gap 3.00 eV, as in HSE06. That is also its band gap.", "The transition across r²SCAN's least direct gap, at Γ, is forbidden or nearly so: its Kane energy 2|p|²/m is under 0.01 eV. The first transition at that point whose mean Kane energy is 1 eV or more lies 0.84 eV higher.", "Direct absorption that is under 1 per μm, but can still matter in a thick piece, begins at the least direct gap of 3.00 eV.", "Some polarisation reaches 1 per μm at 3.23 eV, and at 3.45 eV all of them do, a spread of 0.22 eV. By axis, it is first reached at 3.23 eV across c and 3.45 eV along c. In between, the strongest absorption falls back to 1.1 per μm, at 3.30 eV.", "Up to 10 eV, the mean ε₂, smoothed, has a peak of 10 at 6.3 eV.", "Sunlight (AM1.5G) offers 1.8 mA/cm² above the band gap of 3.00 eV, of which a film 500 nm thick on a mirror, with no reflection at its front, absorbs 0.8. With only the radiative loss of a perfect absorber with that gap, a film's efficiency would be 2.1%.", "The remaining notes are on the crystal's structure and ground state.", "The crystal lies 15 meV per atom above another structure of this formula, one built by analogy with a form of Gd₄Si₃S₁₂, in space group P2_1/c."], "on_the_method": {"known_error": "We have no test with 4f electrons held in the core, and in our tests on 54 other crystals with direct gaps over 1.2 eV, it missed the refractive index measured below the gap by 3% on average."}}, "run_times": {"this_property": ["Our DFT code, HSE06 single point with band energies (38 atoms, 3×3×3 k-mesh, bands at 3 k-points): 10 min on 32 vCPUs (AMD EPYC).", "Our DFT code, r²SCAN single point with independent-particle optics, 2 runs (38 atoms, 28 k-points): 37 s (1 k-point for the optics, 103 empty bands) and 13 min (198 empty bands) on 16 vCPUs (AMD EPYC).", "Together these used 9.0 vCPU-hours."]}}